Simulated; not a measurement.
{"formula": "Na3LiNiRuO6", "space_group": "C2", "property": "refractive index and optical absorption", "method": {"name": "r²SCAN+U by independent particles, moved to HSE06's gap, without excitons, local fields, phonons or spin–orbit coupling", "program": "dft", "known_error": "We have no test on magnets, and in our tests on 54 other crystals with direct gaps over 1.2 eV, it missed the refractive index measured below the gap by 3% on average."}, "notes": ["The onsets share the error of HSE06's gap. In our tests on 44 magnetic insulators of 3d metals, HSE06 missed the measured gap, mostly an edge of absorption, by 0.7 eV on average, and was usually too wide.", "The remaining notes are on the crystal's structure and ground state.", "r²SCAN+U can choose the wrong magnetic order, or give one to a crystal that really has none."], "caution": "Some of these results are doubtful; see the notes after them.", "structure": {"cell": {"a": 5.256, "b": 8.861, "c": 5.573, "beta": 109.28}, "sites": [["Na", "2a", 0, 0, 0], ["Na", "2a", 0, 0.3185, 0], ["Na", "2a", 0, 0.6638, 0], ["Li", "2b", 0, 0.1593, 0.5], ["Ni", "2b", 0, 0.8243, 0.5], ["Ru", "2b", 0, 0.4878, 0.5], ["O", "4c", 0.2089, 0.6599, 0.7008], ["O", "4c", 0.2304, 0.3375, 0.7137], ["O", "4c", 0.2553, 0.4809, 0.3074]], "relaxed_in": "r²SCAN+U (U = 2.4 eV on Ni)", "starting_structure": "a calculated one from the Open Quantum Materials Database"}, "values": {"refractive_index_at_long_wavelengths": 2.29, "electronic_permittivity": 5.24, "refractive_index_at_589_nm": 2.58, "refractive_index_at_589_nm_by_polarisation": {"at 7° from c": 2.17, "nearly perpendicular to the bc plane": 2.75, "along b": 2.77}, "birefringence_at_long_wavelengths": 0.383, "birefringence_at_589_nm": 0.605, "abbe_number": null, "onset_of_direct_absorption_at_1_per_μm_eV": 2.46, "onset_above_band_gap_eV": 0.09, "onset_of_direct_absorption_at_10_per_μm_eV": 2.46, "direct_absorption_at_589_nm_per_μm": 0, "efficiency_of_an_ideal_solar_cell_0.5_μm_thick_by_direct_absorption_percent": 12.6}, "ground_state": {"method": "r²SCAN+U", "program": "dft", "energy_above_hull_meV_per_atom": 12, "magnetic_order": "antiferromagnetic"}, "notes_on_the_results": {"notes": ["Every transition is moved up by 1.54 eV, which makes the least direct gap 2.46 eV, as in HSE06. The band gap in HSE06 is 2.37 eV, and without phonons nothing is absorbed between the two.", "The transition across r²SCAN+U's least direct gap is weak: its Kane energy 2|p|²/m is 0.03 eV, as a mean over polarisations. No transition at that point up to 3.0 eV higher has a mean Kane energy of 1 eV. But absorption is strong just above that gap, so the transition across the least direct gap doesn't describe the edge.", "Up to 9 eV, the mean ε₂, smoothed by 0.1 eV, has 6 peaks, of which the lowest in energy and the most prominent are 2.8 at 2.5 eV, 4.9 at 3.4 eV, 5.1 at 4.3 eV and 7.1 at 7.5 eV.", "The mean index doesn't rise from 656 nm to 486, where it is 2.49 and 2.34, so it has no Abbe number.", "Sunlight (AM1.5G) offers 7.9 mA/cm² above the band gap of 2.37 eV, of which a film 500 nm thick on a mirror, with no reflection at its front, absorbs 6.6 by direct transitions. With only the radiative loss of a perfect absorber with that gap, a film's efficiency would be 12.6%. That is as uncertain as the absorption near the edge.", "The shift exceeds the gap that it corrects, so the strength of the absorption near the edge is uncertain. Where that absorption is strong, the index is uncertain too, even at long wavelengths. In a magnet one shift for all transitions is crude, and those within an ion's own shell, which colour many such crystals, are missing.", "HSE06 can hold up moments and open a false gap in a compound of a 4d or 5d metal that is really a metal, as many ruthenates and molybdates are.", "The remaining notes are on the crystal's structure and ground state.", "The crystal has moments on Ru, which has no U, and in our tests on such compounds the gap in r²SCAN+U was typically a third of HSE06's.", "The ground state leaves out spin–orbit coupling, which is strong on Ru, and can change or remove the moments, and with them the order and any gap."]}, "run_times": {"this_property": ["HSE06 single point with band energies (24 atoms, 36 k-points, bands at 7 k-points, spin-polarised): 62 s on 16 vCPUs (Intel Xeon).", "r²SCAN+U single point with independent-particle optics (24 atoms, 180 k-points, 45-point k-mesh for the optics, 180 bands, k·p interpolation between the k-points, spin-polarised): 77 s on 16 vCPUs (Intel Xeon).", "r²SCAN+U single point with independent-particle optics (24 atoms, 180 k-points, 1 k-point for the optics, 50 empty bands, spin-polarised): 80 s on 16 vCPUs (Intel Xeon).", "Together these used 58 vCPU-minutes."]}}